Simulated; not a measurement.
{"formula": "MnCu5Zn6", "space_group": "Immm", "property": "plasma frequency and Fermi velocity", "method": {"name": "r²SCAN", "program": "The DFT code and BoltzTraP2 26.3.1", "known_error": "In our tests on 28 metals, its plasma frequencies missed the measured ones by 13% in the median and were mostly too high, most of all in the magnets Fe and FeSn, at 1.7 and 2.6 times the measured."}, "notes": ["BoltzTraP2 interpolated the bands from 4246 irreducible k-points. The sums over the Fermi surface are at 300 K, without spin–orbit coupling. The plasma frequency is Drude's, unscreened. All electrons are taken to have one mean free path λ, which isn't calculated. Correlations that make electrons heavier are left out.", "These are the figures of the magnetic order that is given, and can change much with that order.", "The remaining notes are on the crystal's structure and ground state.", "r²SCAN can give a metal moments that are too large, or that the real one lacks, and can choose the wrong order."], "values": {"plasma_frequency_eV": 6.86, "rms_fermi_velocity_1e5_m_per_s": 8.87, "resistivity_times_mean_free_path_1e-16_ohm_m2": 10.4, "lowest_plasma_frequency_eV": 6.48, "highest_plasma_frequency_eV": 7.23, "resistivity_times_mean_free_path_along_best_axis_1e-16_ohm_m2": 9.45, "resistivity_times_mean_free_path_along_worst_axis_1e-16_ohm_m2": 11.1, "spin_polarisation_of_current_percent": 54}, "structure": {"cell": {"a": 3.846, "b": 6.964, "c": 11.431}, "sites": [["Mn", "2a", 0, 0, 0], ["Cu", "2d", 0.5, 0, 0.5], ["Cu", "4i", 0, 0, 0.3253], ["Cu", "4j", 0.5, 0, 0.1626], ["Zn", "4h", 0, 0.2362, 0.5], ["Zn", "8l", 0, 0.2595, 0.1681]], "relaxed_in": "r²SCAN", "starting_structure": "a calculated one from the Alexandria database"}, "ground_state": {"method": "r²SCAN", "program": "dft", "energy_above_hull_meV_per_atom": 30, "magnetic_order": "ferromagnetic"}, "notes_on_the_results": {"notes": ["The plasma frequency is 7.23 eV along a, 6.84 along b and 6.48 along c, with a root mean square of 6.86.", "The resistivity times λ is 9.45 × 10⁻¹⁶ Ω m² along a, 10.9 along b and 11.1 along c, with a harmonic mean of 10.4.", "The mean plasma frequency is 6.01 eV for the majority spin and 3.29 eV for the minority spin, which add in squares. In these sums the two spins have 0.13 and 0.17 states per eV and atom, with root-mean-square velocities of 11.8 and 5.66 × 10⁵ m/s. With one relaxation time, the current's spin polarisation is 54%, in favour of the majority spin."]}, "run_times": {"this_property": ["r²SCAN single point with band energies, 20 runs (12 atoms, 768 k-points, spin-polarised): from 24 s (bands at 98 k-points) to 62 s (bands at 320 k-points) on 16 vCPUs, summing to 14 min.", "BoltzTraP2, band interpolation and Boltzmann transport, 4 runs (12 atoms): from 23 s (12 bands, 98 irreducible k-points) to 50 s (13 bands, 1,513 irreducible k-points) on 4 vCPUs (AMD EPYC), summing to 2.0 min.", "BoltzTraP2, band interpolation and Boltzmann transport (12 atoms, 13 bands, 4,246 irreducible k-points): 86 s on 32 vCPUs (AMD EPYC).", "Together these used 4.6 vCPU-hours."]}}